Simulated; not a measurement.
{"formula": "Cd4TeSe3", "space_group": "P-43m", "property": "band gap", "method": {"name": "HSE06, without phonons or spin–orbit coupling, but for the values that name the coupling", "program": "dft", "known_error": "In our tests on 150 semiconductors to which it gave 1 to 4 eV, HSE06 missed the measured gap by 0.3 eV on average, and was up to about 1 eV too narrow in ionic ones."}, "notes": ["The change that spin–orbit coupling makes to the gap is from HSE06 made self-consistent with it.", "In our tests on 16 gaps under 4 eV, HSE06 with the coupling was 0.2 eV narrower than measured on average, and it can be 1 eV narrower in an ionic crystal."], "values": {"band_gap_eV": 1.4, "gap_type": "direct", "valence_top_at": "Γ", "conduction_bottom_at": "Γ", "least_direct_gap_eV": 1.4, "band_gap_with_spin_orbit_eV": 1.21, "least_direct_gap_with_spin_orbit_eV": 1.21}, "structure": {"cell": {"a": 6.206}, "sites": [["Cd", "4e", 0.2589, 0.2589, 0.2589], ["Te", "1a", 0, 0, 0], ["Se", "3c", 0, 0.5, 0.5]], "relaxed_in": "r²SCAN+rVV10", "starting_structure": "an ordered model of a disordered alloy, made by putting other elements into a structure from the Materials Project or the Crystallography Open Database and relaxing it with the learned potential PET-OMat"}, "ground_state": {"method": "r²SCAN+rVV10", "program": "dft", "energy_above_hull_meV_per_atom": 11, "band_gap_eV": 0.93, "band_gap_with_spin_orbit_eV": 0.77, "magnetic_order": "none"}, "run_times": {"this_property": ["HSE06 single point with band energies (8 atoms, 54 k-points, bands at 1 k-point): 27 s on 16 vCPUs (AMD EPYC).", "HSE06 single point (8 atoms, 3×3×3 k-mesh): 12 s on 16 vCPUs (AMD EPYC).", "HSE06+SOC single point (8 atoms, 3×3×3 k-mesh): 57 s on 16 vCPUs (AMD EPYC).", "Together these used 26 vCPU-minutes."]}}